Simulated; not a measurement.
{"material": "LaAl₀.₂₅Sc₀.₇₅O₃/KTaO₃ on SrTiO₃(001)", "family": "junctions of perovskite oxides", "design": {"substrate": "SrTiO3", "face": "001", "first": "LaAl0.25Sc0.75O3", "second": "KTaO3"}, "junction": "LaAl₀.₂₅Sc₀.₇₅O₃/KTaO₃ on SrTiO₃(001)", "structure": "perovskite", "substrate": "SrTiO₃", "face": "(001)", "method": {"program": "dft", "version": "0.2.0 for most permittivities and relaxations of superlattices", "settings": "PAW at 520 eV. Each layer is relaxed in r²SCAN as a strained bulk crystal. Its band edges are those of a dielectric-dependent hybrid, which is PBE0 with its share of exact exchange set once to the inverse of the layer's electronic permittivity in r²SCAN. r²SCAN adds the shifts from a finer k-mesh and from spin–orbit coupling. The potentials at the atoms of an r²SCAN superlattice line up the two layers, whose middles are held while the interfaces relax, and the barriers are the mean of its two interfaces'."}, "check_against_measurements": {"summary": "The barrier for holes was compared with five measured junctions (Schafranek et al., 2011; Treske et al., 2015; Baniecki et al., 2017; Kim et al., 2019; Hoffmann et al., 2026), which are too few for a verdict. Two of the five are photoemission values that their authors think 0.3 and 0.4 eV too small, and two more junctions were left out since laboratories disagree. Its mean error was 0.58 eV in a value, more than the measured values' mean size of 0.34 eV, and 0.43 eV in a change between two junctions, which beats predicting no change (0.73 eV) only through one of the five. Two barriers calculated as 1.1 eV were measured as 0.16 and 0.30 eV, and one calculated as −0.54 eV as 0.15 eV. HSE06, which hadn't been chosen beforehand, did better on the same five, with 0.37 eV in a value and 0.16 eV in a change. The barrier for electrons did worse than predicting no change, with a mean error of 1.2 eV on six junctions, whose values were derived from valence offsets and gaps, or from tunnelling fits that their authors call underestimates (Kim et al., 2017 and 2019; Cho et al., 2021). Alloys and the gaps are unchecked.", "properties": {"barrier for holes": {"bar": "missed, with too few cases, an error in a change of 0.43 eV, against a bar of 0.35 and 0.73 for predicting no change, and an error in a value of 0.58 eV, against a bar of 0.17", "least_change_taken_as_resolved": "0.75 eV"}}, "failed": {"barrier for electrons": "an error in a change of 0.83 eV, against a bar of 0.13 and 0.27 for predicting no change"}}, "warnings": "An alloy is one small ordered cell, the interfaces are undoped, and the atoms don't vibrate. Whether a layer could be grown, or would relax its strain, separate or take another structure, is untested. Each bulk layer keeps a centre of inversion, so a ferroelectric is calculated unpolarised. The superlattice's free planes can polarise. In five junctions with a titanate, barring their moves in the plane changed the r²SCAN line-up by up to 0.05 eV. Relaxed in the DFT code's r²SCAN, eleven alloys' lattice constants lay from 0.1% below to 0.8% above the interpolated ones, so an alloy's strains can be out by that much. Two B cations in equal amounts are in rock-salt order, whose gap may be far from a random alloy's. The layers share an AO plane at one interface and a BO₂ plane at the other, and the barriers are the mean of the two. Those planes leave no charge even where the cations' valences differ, so any electron gas is left out.", "definitions": "The barrier for electrons is the second layer's conduction edge less the first's, and that for holes is the first's valence edge less the second's. Of the four methods, the last is the result, and the only one that the check against measurements speaks of. The substrate only sets the lattice in the plane. Strain is positive under tension, against a lattice that in an alloy is interpolated linearly between calculated ones.", "barriers_from_the_first_layer_into_the_second_eV": {"r²SCAN": {"electrons": -2.252, "holes": 0.36}, "HSE06": {"electrons": -2.573, "holes": 0.342}, "dielectric-dependent hybrid": {"electrons": -2.568, "holes": 0.279}, "that hybrid with spin–orbit coupling": {"electrons": -2.719, "holes": 0.285}}, "calculated_alignment": "staggered (type II)", "layers": [{"material": "LaAl₀.₂₅Sc₀.₇₅O₃", "is_an_ordered_model_of_an_alloy": true, "strains_along_the_cell_vectors_in_the_plane_percent": [-2.06, -2.06], "principal_strains_in_the_plane_percent": [-2.06, -2.06], "strain_along_the_growth_percent": 2.03, "mean_bonds_A": {"Al–O": 1.935, "Sc–O": 2.071}, "mean_B_O_B_angles_degrees": {"in the plane": 152.2, "across the plane": 155.3}, "electronic_permittivity_r2scan": 4.61, "share_of_exact_exchange": 0.217, "orbitals_of_the_edges_r2scan": {"valence": {"O 2p": 0.97, "Sc 3p": 0.005, "La 5p": 0.009, "La 5d": 0.01, "La 4f": 0.006}, "conduction": {"O 2p": 0.04, "Sc 3d": 0.551, "La 5d": 0.166, "La 4f": 0.24}}, "gap_eV": {"r²SCAN": 4.573, "HSE06": 5.872, "dielectric-dependent hybrid": 6.288, "that hybrid with spin–orbit coupling": 6.288}, "structure_before_relaxing_A": {"symbols": ["O", "O", "O", "O", "O", "O", "O", "O", "O", "O", "O", "O", "Al", "Sc", "Sc", "Sc", "La", "La", "La", "La"], "cell": [[5.524, 0.0, 0.0], [0.0, 5.524, 0.0], [0.0, 0.0, 8.077089]], "positions": [[1.2429, 1.5191, -0.201906], [4.0049, 1.2429, 0.201906], [1.5191, 4.2811, -0.201906], [4.2811, 4.0049, 0.201906], [0.276229, 0.0, 2.019272], [2.485771, 2.762, 2.019272], [1.2429, 1.5191, 4.24045], [4.0049, 1.2429, 3.836638], [1.5191, 4.2811, 4.24045], [4.2811, 4.0049, 3.836638], [-0.276229, 0.0, 6.057817], [3.038229, 2.762, 6.057817], [0.0, 0.0, 0.0], [2.762, 2.762, 0.0], [0.0, 0.0, 4.038544], [2.762, 2.762, 4.038544], [2.762, 0.0, 2.019272], [0.0, 2.762, 2.019272], [2.762, 0.0, 6.057817], [0.0, 2.762, 6.057817]]}, "structure_after_relaxing_A": {"symbols": ["O", "O", "O", "O", "O", "O", "O", "O", "O", "O", "O", "O", "Al", "Sc", "Sc", "Sc", "La", "La", "La", "La"], "cell": [[5.524, 0.0, 0.0], [0.0, 5.524, 0.0], [0.032556, 0.026414, 8.139191]], "positions": [[1.194617, 1.503648, 7.813342], [4.063077, 1.171045, 0.327018], [1.49348, 4.379369, 7.812172], [4.361939, 4.046766, 0.325849], [0.443885, 0.093192, 1.944661], [2.332734, 2.862204, 2.022139], [1.086964, 1.703028, 4.439573], [3.851576, 1.081355, 3.68988], [1.704981, 4.469059, 4.449311], [4.469593, 3.847386, 3.699618], [5.112671, -0.066778, 6.19453], [3.223822, 2.68821, 6.117051], [-0.0, -0.0, -0.0], [2.762, 2.762, -0.0], [0.016278, 0.013207, 4.069595], [2.778278, 2.775207, 4.069595], [2.816431, -0.147426, 1.981246], [-0.031949, 2.597366, 1.976194], [2.740126, 0.17384, 6.157945], [0.064505, 2.953048, 6.162997]]}}, {"material": "KTaO₃", "is_an_ordered_model_of_an_alloy": false, "strains_along_the_cell_vectors_in_the_plane_percent": [-2.11, -2.11], "principal_strains_in_the_plane_percent": [-2.11, -2.11], "strain_along_the_growth_percent": 0.8, "mean_bonds_A": {"Ta–O": 1.972}, "mean_B_O_B_angles_degrees": {"in the plane": 179.8, "across the plane": 180.0}, "electronic_permittivity_r2scan": 4.86, "share_of_exact_exchange": 0.206, "orbitals_of_the_edges_r2scan": {"valence": {"O 2p": 0.999}, "conduction": {"Ta 5d": 1.0}}, "gap_eV": {"r²SCAN": 2.68, "HSE06": 3.64, "dielectric-dependent hybrid": 3.999, "that hybrid with spin–orbit coupling": 3.854}, "structure_before_relaxing_A": {"symbols": ["O", "O", "O", "O", "O", "O", "O", "O", "O", "O", "O", "O", "Ta", "Ta", "Ta", "Ta", "K", "K", "K", "K"], "cell": [[5.524, 0.0, 0.0], [0.0, 5.524, 0.0], [0.0, 0.0, 8.082705]], "positions": [[1.2429, 1.5191, -0.202078], [4.0049, 1.2429, 0.202078], [1.5191, 4.2811, -0.202078], [4.2811, 4.0049, 0.202078], [0.276186, 0.0, 2.020676], [2.485814, 2.762, 2.020676], [1.2429, 1.5191, 4.24343], [4.0049, 1.2429, 3.839274], [1.5191, 4.2811, 4.24343], [4.2811, 4.0049, 3.839274], [-0.276186, 0.0, 6.062029], [3.038186, 2.762, 6.062029], [0.0, 0.0, 0.0], [2.762, 2.762, 0.0], [0.0, 0.0, 4.041352], [2.762, 2.762, 4.041352], [2.762, 0.0, 2.020676], [0.0, 2.762, 2.020676], [2.762, 0.0, 6.062029], [0.0, 2.762, 6.062029]]}, "structure_after_relaxing_A": {"symbols": ["O", "O", "O", "O", "O", "O", "O", "O", "O", "O", "O", "O", "Ta", "Ta", "Ta", "Ta", "K", "K", "K", "K"], "cell": [[5.524, 0.0, 0.0], [0.0, 5.524, 0.0], [0.0, 0.0, 8.043456]], "positions": [[1.378832, 1.383162, 8.042561], [4.140832, 1.378838, 0.000896], [1.383168, 4.145162, 8.042561], [4.145168, 4.140838, 0.000896], [0.00083, 0.000186, 2.010864], [2.76117, 2.762186, 2.010864], [1.378832, 1.383162, 4.022624], [4.140832, 1.378838, 4.020832], [1.383168, 4.145162, 4.022624], [4.145168, 4.140838, 4.020832], [5.52317, -0.000186, 6.032592], [2.76283, 2.761814, 6.032592], [0.0, 0.0, -0.0], [2.762, 2.762, -0.0], [0.0, 0.0, 4.021728], [2.762, 2.762, 4.021728], [2.761977, -3e-06, 2.010864], [2.3e-05, 2.761997, 2.010864], [2.762023, 3e-06, 6.032592], [-2.3e-05, 2.762003, 6.032592]]}}], "superlattice": {"thicknesses_A": {"KTaO₃": 22.1, "LaAl₀.₂₅Sc₀.₇₅O₃": 26.5}, "atoms_held": [1, 3, 6, 8, 11, 14, 17, 20, 23, 26, 29, 31, 34, 36, 39, 42, 45, 48, 51, 53, 56, 59, 63, 66, 70, 73, 76, 79, 82, 85, 89, 92, 95, 98, 102, 105, 108, 111, 115, 118], "structure_before_relaxing_A": {"symbols": ["O", "O", "O", "O", "O", "O", "O", "O", "O", "O", "O", "O", "O", "O", "O", "O", "O", "O", "O", "O", "O", "O", "O", "O", "O", "O", "O", "O", "O", "O", "O", "O", "O", "Ta", "Ta", "Ta", "Ta", "Ta", "Ta", "Ta", "Ta", "Ta", "Ta", "Ta", "K", "K", "K", "K", "K", "K", "K", "K", "K", "K", "K", "O", "O", "O", "O", "O", "O", "O", "O", "O", "O", "O", "O", "O", "O", "O", "O", "O", "O", "O", "O", "O", "O", "O", "O", "O", "O", "O", "O", "O", "O", "O", "O", "O", "O", "O", "O", "O", "O", "O", "Al", "Al", "Al", "Sc", "Sc", "Sc", "Sc", "Sc", "Sc", "Sc", "Sc", "Sc", "Sc", "La", "La", "La", "La", "La", "La", "La", "La", "La", "La", "La", "La", "La"], "cell": [[5.524, 0.0, 0.0], [0.0, 5.524, 0.0], [0.105807, 0.085846, 48.571875]], "positions": [[1.484639, 1.469008, 48.57098], [1.378832, 1.383162, 8.042561], [1.378832, 1.383162, 16.086017], [4.140832, 1.378838, 8.044352], [4.140832, 1.378838, 16.087808], [1.488975, 4.231008, 48.57098], [1.383168, 4.145162, 8.042561], [1.383168, 4.145162, 16.086017], [4.145168, 4.140838, 8.044352], [4.145168, 4.140838, 16.087808], [5.52483, 5.524186, 2.010864], [5.52483, 5.524186, 10.05432], [5.52483, 5.524186, 18.097776], [2.76117, 2.762186, 2.010864], [2.76117, 2.762186, 10.05432], [2.76117, 2.762186, 18.097776], [1.378832, 1.383162, 4.022624], [1.378832, 1.383162, 12.06608], [1.378832, 1.383162, 20.109536], [4.140832, 1.378838, 4.020832], [4.140832, 1.378838, 12.064288], [4.140832, 1.378838, 20.107744], [1.383168, 4.145162, 4.022624], [1.383168, 4.145162, 12.06608], [1.383168, 4.145162, 20.109536], [4.145168, 4.140838, 4.020832], [4.145168, 4.140838, 12.064288], [4.145168, 4.140838, 20.107744], [5.52317, 5.523814, 6.032592], [5.52317, 5.523814, 14.076048], [2.76283, 2.761814, 6.032592], [2.76283, 2.761814, 14.076048], [2.76283, 2.761814, 22.119504], [0.0, 0.0, -0.0], [5.524, 5.524, 8.043456], [5.524, 5.524, 16.086912], [2.762, 2.762, 8.043456], [2.762, 2.762, 16.086912], [5.524, 5.524, 4.021728], [5.524, 5.524, 12.065184], [5.524, 5.524, 20.10864], [2.762, 2.762, 4.021728], [2.762, 2.762, 12.065184], [2.762, 2.762, 20.10864], [2.761977, 5.523997, 2.010864], [2.761977, 5.523997, 10.05432], [2.761977, 5.523997, 18.097776], [5.524023, 2.761997, 2.010864], [5.524023, 2.761997, 10.05432], [5.524023, 2.761997, 18.097776], [2.762023, 5.524003, 6.032592], [2.762023, 5.524003, 14.076048], [5.523977, 2.762003, 6.032592], [5.523977, 2.762003, 14.076048], [5.523977, 2.762003, 22.119504], [1.1702, 1.483838, 23.828453], [1.202756, 1.510252, 31.967644], [1.235312, 1.536665, 40.106835], [4.071216, 1.177648, 24.48132], [4.103772, 1.204062, 32.620511], [4.136328, 1.230476, 40.759702], [4.063077, 1.171045, 0.327018], [1.469063, 4.359558, 23.827283], [1.501619, 4.385972, 31.966474], [1.534175, 4.412386, 40.105665], [4.370078, 4.053369, 24.480151], [4.402634, 4.079783, 32.619342], [4.43519, 4.106197, 40.758533], [4.361939, 4.046766, 0.325849], [0.452024, 0.099796, 26.098963], [0.48458, 0.12621, 34.238154], [0.517136, 0.152624, 42.377345], [2.340873, 2.868807, 26.176441], [2.373429, 2.895222, 34.315632], [2.405985, 2.921636, 42.454823], [1.095103, 1.709631, 28.593875], [1.127659, 1.736046, 36.733066], [1.160215, 1.762459, 44.872257], [3.859715, 1.087958, 27.844182], [3.892271, 1.114372, 35.983373], [3.924827, 1.140786, 44.122564], [1.71312, 4.475662, 28.603613], [1.745676, 4.502076, 36.742804], [1.778232, 4.52849, 44.881995], [4.477732, 3.85399, 27.85392], [4.510288, 3.880404, 35.993111], [4.542844, 3.906818, 44.132302], [5.088254, 5.437412, 22.209641], [5.12081, 5.463826, 30.348832], [5.153366, 5.49024, 38.488023], [5.185922, 5.516654, 46.627214], [3.231961, 2.694814, 30.271353], [3.264517, 2.721228, 38.410544], [3.297073, 2.747642, 46.549735], [5.532139, 5.530604, 24.154302], [5.564695, 5.557018, 32.293493], [5.597251, 5.583432, 40.432684], [2.770139, 2.768604, 24.154302], [2.802695, 2.795018, 32.293493], [2.835251, 2.821432, 40.432684], [2.762, 2.762, 0.0], [5.548417, 5.54381, 28.223897], [5.580973, 5.570224, 36.363088], [5.613529, 5.596639, 44.502279], [2.786417, 2.78181, 28.223897], [2.818973, 2.808224, 36.363088], [2.851529, 2.834638, 44.502279], [2.82457, 5.383178, 26.135548], [2.857126, 5.409592, 34.274739], [2.889682, 5.436006, 42.41393], [5.50019, 2.60397, 26.130496], [5.532746, 2.630384, 34.269687], [5.565302, 2.656797, 42.408878], [2.715709, 0.15403, 22.173056], [2.748265, 0.180444, 30.312247], [2.780821, 0.206858, 38.451438], [2.813377, 0.233272, 46.590629], [0.072644, 2.959651, 30.317299], [0.1052, 2.986065, 38.45649], [0.137756, 3.012479, 46.595681]]}, "structure_after_relaxing_A": {"symbols": ["O", "O", "O", "O", "O", "O", "O", "O", "O", "O", "O", "O", "O", "O", "O", "O", "O", "O", "O", "O", "O", "O", "O", "O", "O", "O", "O", "O", "O", "O", "O", "O", "O", "Ta", "Ta", "Ta", "Ta", "Ta", "Ta", "Ta", "Ta", "Ta", "Ta", "Ta", "K", "K", "K", "K", "K", "K", "K", "K", "K", "K", "K", "O", "O", "O", "O", "O", "O", "O", "O", "O", "O", "O", "O", "O", "O", "O", "O", "O", "O", "O", "O", "O", "O", "O", "O", "O", "O", "O", "O", "O", "O", "O", "O", "O", "O", "O", "O", "O", "O", "O", "Al", "Al", "Al", "Sc", "Sc", "Sc", "Sc", "Sc", "Sc", "Sc", "Sc", "Sc", "Sc", "La", "La", "La", "La", "La", "La", "La", "La", "La", "La", "La", "La", "La"], "cell": [[5.524, 0.0, 0.0], [0.0, 5.524, 0.0], [0.105807, 0.085846, 48.571875]], "positions": [[1.2746, 1.588769, 48.165349], [1.378832, 1.383162, 8.042561], [1.386289, 1.371603, 16.074834], [4.140832, 1.378838, 8.044352], [4.144641, 1.383535, 16.106094], [1.600582, 4.436634, 48.152428], [1.383168, 4.145162, 8.042561], [1.37239, 4.130904, 16.073911], [4.145168, 4.140838, 8.044352], [4.134669, 4.142757, 16.099549], [5.638679, 5.532616, 1.989299], [5.52483, 5.524186, 10.05432], [5.562214, 5.516014, 18.104795], [2.665281, 2.767745, 2.094837], [2.76117, 2.762186, 10.05432], [2.710632, 2.767025, 18.101799], [1.381903, 1.363589, 4.082074], [1.378832, 1.383162, 12.06608], [1.260804, 1.493536, 20.200249], [4.154248, 1.373441, 4.006294], [4.140832, 1.378838, 12.064288], [3.961013, 1.192607, 20.090887], [1.368097, 4.139764, 4.082428], [1.383168, 4.145162, 12.06608], [1.570639, 4.327298, 20.287679], [4.147661, 4.149934, 4.006247], [4.145168, 4.140838, 12.064288], [4.298032, 3.986466, 20.048703], [5.504551, 5.522965, 6.041904], [5.52317, 5.523814, 14.076048], [2.776878, 2.761063, 6.061377], [2.76283, 2.761814, 14.076048], [2.908287, 2.728185, 22.047226], [-0.048449, 0.011895, 0.064732], [5.524, 5.524, 8.043456], [5.525697, 5.51943, 16.103086], [2.762, 2.762, 8.043456], [2.757976, 2.758914, 16.068769], [5.533023, 5.519394, 4.084088], [5.524, 5.524, 12.065184], [5.505385, 5.527557, 20.166345], [2.756232, 2.757074, 4.004068], [2.762, 2.762, 12.065184], [2.775156, 2.769219, 20.101502], [2.774781, 5.505496, 2.047989], [2.761977, 5.523997, 10.05432], [2.757022, 5.515214, 18.073116], [5.50007, 2.74429, 2.045607], [5.524023, 2.761997, 10.05432], [5.521971, 2.744849, 18.070208], [2.764183, 5.521964, 6.048966], [2.762023, 5.524003, 14.076048], [5.522379, 2.75995, 6.048792], [5.523977, 2.762003, 14.076048], [5.557923, 2.77752, 22.270474], [1.417102, 1.274012, 23.989681], [1.202756, 1.510252, 31.967644], [1.24184, 1.531871, 40.093915], [4.210839, 1.264732, 24.380493], [4.103772, 1.204062, 32.620511], [4.140492, 1.24413, 40.733446], [3.960024, 1.146122, 0.010259], [1.441091, 4.279954, 23.98199], [1.501619, 4.385972, 31.966474], [1.523283, 4.406809, 40.091424], [4.263127, 4.204447, 24.401151], [4.402634, 4.079783, 32.619342], [4.420461, 4.119296, 40.733301], [4.387274, 3.957715, 0.001372], [0.393769, 0.083714, 26.136888], [0.48458, 0.12621, 34.238154], [0.497953, 0.147588, 42.321681], [2.401922, 2.851261, 26.17855], [2.373429, 2.895222, 34.315632], [2.411107, 2.928944, 42.413262], [1.090102, 1.728271, 28.569843], [1.127659, 1.736046, 36.733066], [1.135573, 1.785361, 44.754099], [3.825382, 1.056643, 27.891953], [3.892271, 1.114372, 35.983373], [3.909337, 1.134858, 44.094001], [1.732383, 4.494379, 28.575906], [1.745676, 4.502076, 36.742804], [1.800347, 4.563363, 44.760472], [4.524752, 3.818841, 27.858822], [4.510288, 3.880404, 35.993111], [4.559506, 3.891094, 44.116407], [5.321744, 5.523012, 22.100751], [5.128118, 5.465304, 30.351263], [5.153366, 5.49024, 38.488023], [5.244741, 5.542267, 46.498351], [3.230064, 2.706744, 30.272831], [3.264517, 2.721228, 38.410544], [3.229891, 2.755265, 46.482881], [5.598268, 5.516776, 24.231061], [5.564695, 5.557018, 32.293493], [5.589319, 5.586742, 40.402467], [2.784681, 2.76011, 24.151198], [2.802695, 2.795018, 32.293493], [2.835622, 2.825406, 40.408692], [2.750189, 2.788209, 0.033488], [5.541168, 5.555487, 28.231331], [5.580973, 5.570224, 36.363088], [5.623005, 5.600584, 44.400018], [2.804354, 2.791765, 28.223684], [2.818973, 2.808224, 36.363088], [2.839722, 2.845675, 44.448637], [2.803609, 5.4417, 26.126262], [2.857126, 5.409592, 34.274739], [2.876348, 5.444449, 42.369778], [5.542315, 2.677727, 26.081115], [5.532746, 2.630384, 34.269687], [5.571288, 2.667851, 42.365283], [2.768336, 0.030198, 22.403903], [2.749229, 0.185054, 30.303688], [2.780821, 0.206858, 38.451438], [2.832176, 0.256199, 46.48426], [0.077123, 2.961209, 30.30665], [0.1052, 2.986065, 38.45649], [0.085427, 3.000696, 46.483579]]}}, "run_times": ["r²SCAN relaxation of a strained layer in the DFT code, 4 runs (20 atoms): 23 to 103 s each on 16 vCPUs (AMD EPYC).", "r²SCAN bands and permittivity of a strained layer in the DFT code, 2 runs (20 atoms): 101 to 115 s each on 16 vCPUs (AMD EPYC, Intel Xeon).", "r²SCAN, HSE06, dielectric-dependent hybrid and spin–orbit levels of a strained layer in the DFT code, 2 runs (20 atoms): 190 to 298 s each on 16 vCPUs (Intel Xeon).", "r²SCAN relaxation of the superlattice (120 atoms): 366 s on 16 vCPUs (Intel Xeon)."]}